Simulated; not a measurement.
{"series": "Core levels of the products of the adsorption of the carboxylic acids, RCOOH, on hydroxylated monoclinic ZrO₂(-111), with 4.5 bridging OH per nm²", "what_changes": "the group R", "about": "These values are gathered from the members' own records, and the series may have further members that aren't given here. A pair of members is compared in the methods that have both. The methods disagree on it if two put it in opposite orders, each by more than any stated margin, and it's otherwise too close to tell if one is within that margin. Signs are counted likewise. A percentage is null where the mean size is within the margin. Agreement between methods doesn't show that they're right.", "quantities": [{"quantity": "O 1s binding energy from the clean face's vacuum level, in eV", "methods_and_checks": ["Plane-wave PAW DFT in VASP 6.6.1, as the difference of total energies with and without a core hole, corrected on a surface for the hole's periodic images. Each functional takes the same structure, which r²SCAN+rVV10 in our DFT code relaxed, mostly from a learned potential's proposal. Each element's binding energies are tied to one measured line, so the functionals' agreement on their size shows little, and it's their changes between members that test them. The runs have a frozen core, and on our test molecules r²SCAN's 2p shifts of Al, Si, P and S were on average 6 to 7% larger than all-electron PySCF's, by up to 0.6 eV, and some metals' were off by as large a share or more. A small shift whose initial- and final-state parts nearly cancel can be off by a larger one. A member with unlike atoms of an element gives the sort that its note names. Unless the quantity names an element, that atom can be of another element from one member to the next, as the one that binds comes first. Outside metals each face has its own zero, its vacuum level, so a change of binding energy between faces includes that of their potentials, and spectra wouldn't show it as it stands. Members can differ in their site and coverage, and their own records have the known errors."], "members": [{"member": "HCOOH", "note": "1s of O in CHO2, bonded to C, and to Zr of the surface; its sort is unchecked against measurements", "r²SCAN": 537.13, "HSE06": 537.12, "PBEsol": 537.17}, {"member": "AcOH", "note": "1s of O in C2H3O2, bonded to C, and to Zr of the surface; its sort is unchecked against measurements", "r²SCAN": 536.42, "HSE06": 536.39, "PBEsol": 536.47}, {"member": "EtCOOH", "note": "1s of O in C3H5O2, bonded to C, and to Zr of the surface; its sort is unchecked against measurements", "r²SCAN": 536.15, "HSE06": 536.13, "PBEsol": 536.23}, {"member": "tBuCOOH", "note": "1s of O in C5H9O2, bonded to C, and to Zr of the surface; its sort is unchecked against measurements", "r²SCAN": 536.49, "HSE06": 536.48, "PBEsol": 536.56}, {"member": "CF3COOH", "note": "1s of O in C2F3O2, bonded to C, and to Zr of the surface; its sort is unchecked against measurements", "r²SCAN": 537.08, "HSE06": 537.05, "PBEsol": 537.09}], "agreement": {"margin": 0.1, "all methods": {"on_each_member's_sign": {"agree": 5, "disagree": 0}, "on_each_pair's_order": {"agree": 8, "disagree": 0, "too_close_to_tell": 2}}, "HSE06 against r²SCAN": {"on_each_member's_sign": {"agree": 5, "disagree": 0}, "on_each_pair's_order": {"agree": 8, "disagree": 0, "too_close_to_tell": 2}, "mean_difference": -0.02, "mean_absolute_difference_as_percent_of_the_mean_size": 0.0, "mean_absolute_difference_in_changes_between_members_as_percent_of_their_mean_size": 2.3}, "PBEsol against r²SCAN": {"on_each_member's_sign": {"agree": 5, "disagree": 0}, "on_each_pair's_order": {"agree": 8, "disagree": 0, "too_close_to_tell": 2}, "mean_difference": 0.05, "mean_absolute_difference_as_percent_of_the_mean_size": 0.0, "mean_absolute_difference_in_changes_between_members_as_percent_of_their_mean_size": 6.5}}}, {"quantity": "shift of the named atom's line from the free molecule's, in eV", "methods_and_checks": ["Plane-wave PAW DFT in VASP 6.6.1, as the difference of total energies with and without a core hole, corrected on a surface for the hole's periodic images. Each functional takes the same structure, which r²SCAN+rVV10 in our DFT code relaxed, mostly from a learned potential's proposal. Each element's binding energies are tied to one measured line, so the functionals' agreement on their size shows little, and it's their changes between members that test them. The runs have a frozen core, and on our test molecules r²SCAN's 2p shifts of Al, Si, P and S were on average 6 to 7% larger than all-electron PySCF's, by up to 0.6 eV, and some metals' were off by as large a share or more. A small shift whose initial- and final-state parts nearly cancel can be off by a larger one. A member with unlike atoms of an element gives the sort that its note names. Unless the quantity names an element, that atom can be of another element from one member to the next, as the one that binds comes first. Outside metals each face has its own zero, its vacuum level, so a change of binding energy between faces includes that of their potentials, and spectra wouldn't show it as it stands. Members can differ in their site and coverage, and their own records have the known errors."], "members": [{"member": "HCOOH", "note": "1s of O in CHO2, bonded to C, and to Zr of the surface; counted from free HCOOH's O bonded to C; its sort is unchecked against measurements", "r²SCAN": -1.75, "HSE06": -1.75, "PBEsol": -1.79}, {"member": "AcOH", "note": "1s of O in C2H3O2, bonded to C, and to Zr of the surface; counted from free AcOH's O bonded to C; its sort is unchecked against measurements", "r²SCAN": -1.77, "HSE06": -1.8, "PBEsol": -1.79}, {"member": "EtCOOH", "note": "1s of O in C3H5O2, bonded to C, and to Zr of the surface; counted from free EtCOOH's O bonded to C; its sort is unchecked against measurements", "r²SCAN": -1.9, "HSE06": -1.93, "PBEsol": -1.89}, {"member": "tBuCOOH", "note": "1s of O in C5H9O2, bonded to C, and to Zr of the surface; counted from free tBuCOOH's O bonded to C; its sort is unchecked against measurements", "r²SCAN": -1.35, "HSE06": -1.36, "PBEsol": -1.36}, {"member": "CF3COOH", "note": "1s of F in C2F3O2, bonded to C, and to Zr of the surface; counted from free CF3COOH's F bonded to C; its sort is unchecked against measurements", "r²SCAN": -1.42, "HSE06": -1.44, "PBEsol": -1.49}], "agreement": {"margin": 0.1, "all methods": {"on_each_member's_sign": {"agree": 5, "disagree": 0}, "on_each_pair's_order": {"agree": 6, "disagree": 0, "too_close_to_tell": 4}}, "HSE06 against r²SCAN": {"on_each_member's_sign": {"agree": 5, "disagree": 0}, "on_each_pair's_order": {"agree": 8, "disagree": 0, "too_close_to_tell": 2}, "mean_difference": -0.018, "mean_absolute_difference_as_percent_of_the_mean_size": 1.1, "mean_absolute_difference_in_changes_between_members_as_percent_of_their_mean_size": 5.5}, "PBEsol against r²SCAN": {"on_each_member's_sign": {"agree": 5, "disagree": 0}, "on_each_pair's_order": {"agree": 6, "disagree": 0, "too_close_to_tell": 4}, "mean_difference": -0.026, "mean_absolute_difference_as_percent_of_the_mean_size": 1.8, "mean_absolute_difference_in_changes_between_members_as_percent_of_their_mean_size": 13.1}}}, {"quantity": "C 1s binding energy from the clean face's vacuum level, in eV", "methods_and_checks": ["Plane-wave PAW DFT in VASP 6.6.1, as the difference of total energies with and without a core hole, corrected on a surface for the hole's periodic images. Each functional takes the same structure, which r²SCAN+rVV10 in our DFT code relaxed, mostly from a learned potential's proposal. Each element's binding energies are tied to one measured line, so the functionals' agreement on their size shows little, and it's their changes between members that test them. The runs have a frozen core, and on our test molecules r²SCAN's 2p shifts of Al, Si, P and S were on average 6 to 7% larger than all-electron PySCF's, by up to 0.6 eV, and some metals' were off by as large a share or more. A small shift whose initial- and final-state parts nearly cancel can be off by a larger one. A member with unlike atoms of an element gives the sort that its note names. Unless the quantity names an element, that atom can be of another element from one member to the next, as the one that binds comes first. Outside metals each face has its own zero, its vacuum level, so a change of binding energy between faces includes that of their potentials, and spectra wouldn't show it as it stands. Members can differ in their site and coverage, and their own records have the known errors."], "members": [{"member": "HCOOH", "note": "1s of C in CHO2, bonded to H and 2 O; its own record has a doubt; its sort is unchecked against measurements. Its energy was slow to settle, probably as electrons drifted into a level that the hole pulls down, so every functional's value may include some or all of that transfer.", "r²SCAN": 293.58, "HSE06": 293.93, "PBEsol": 293.35}, {"member": "AcOH", "note": "1s of C in C2H3O2, bonded to 2 O and C; its own record has a doubt; its sort is unchecked against measurements. Its energy was slow to settle, probably as electrons drifted into a level that the hole pulls down, so every functional's value may include some or all of that transfer.", "r²SCAN": 293.46, "HSE06": 293.72, "PBEsol": 293.33}, {"member": "EtCOOH", "note": "1s of C in C3H5O2, bonded to 2 O and C; its own record has a doubt; its sort is unchecked against measurements. Its energy was slow to settle, probably as electrons drifted into a level that the hole pulls down, so every functional's value may include some or all of that transfer.", "r²SCAN": 293.14, "HSE06": 293.4, "PBEsol": 293.02}, {"member": "tBuCOOH", "note": "1s of C in C5H9O2, bonded to 2 O and C; its own record has a doubt; its sort is unchecked against measurements. Its energy was slow to settle, probably as electrons drifted into a level that the hole pulls down, so every functional's value may include some or all of that transfer.", "r²SCAN": 293.07, "HSE06": 293.38, "PBEsol": 292.95}, {"member": "CF3COOH", "note": "1s of C in C2F3O2, bonded to 2 O and C; its own record has a doubt; its sort is unchecked against measurements. Its energy was slow to settle, probably as electrons drifted into a level that the hole pulls down, so every functional's value may include some or all of that transfer.", "r²SCAN": 293.94, "HSE06": 294.32, "PBEsol": 293.78}], "agreement": {"margin": 0.1, "all methods": {"on_each_member's_sign": {"agree": 5, "disagree": 0}, "on_each_pair's_order": {"agree": 8, "disagree": 0, "too_close_to_tell": 2}}, "HSE06 against r²SCAN": {"on_each_member's_sign": {"agree": 5, "disagree": 0}, "on_each_pair's_order": {"agree": 9, "disagree": 0, "too_close_to_tell": 1}, "mean_difference": 0.312, "mean_absolute_difference_as_percent_of_the_mean_size": 0.1, "mean_absolute_difference_in_changes_between_members_as_percent_of_their_mean_size": 15.1}, "PBEsol against r²SCAN": {"on_each_member's_sign": {"agree": 5, "disagree": 0}, "on_each_pair's_order": {"agree": 8, "disagree": 0, "too_close_to_tell": 2}, "mean_difference": -0.152, "mean_absolute_difference_as_percent_of_the_mean_size": 0.1, "mean_absolute_difference_in_changes_between_members_as_percent_of_their_mean_size": 11.9}}}, {"quantity": "shift from the substrate's own line, of a surface atom that the species has changed, in eV", "methods_and_checks": ["Plane-wave PAW DFT in VASP 6.6.1, as the difference of total energies with and without a core hole, corrected on a surface for the hole's periodic images. Each functional takes the same structure, which r²SCAN+rVV10 in our DFT code relaxed, mostly from a learned potential's proposal. Each element's binding energies are tied to one measured line, so the functionals' agreement on their size shows little, and it's their changes between members that test them. The runs have a frozen core, and on our test molecules r²SCAN's 2p shifts of Al, Si, P and S were on average 6 to 7% larger than all-electron PySCF's, by up to 0.6 eV, and some metals' were off by as large a share or more. A small shift whose initial- and final-state parts nearly cancel can be off by a larger one. A member with unlike atoms of an element gives the sort that its note names. Unless the quantity names an element, that atom can be of another element from one member to the next, as the one that binds comes first. Outside metals each face has its own zero, its vacuum level, so a change of binding energy between faces includes that of their potentials, and spectra wouldn't show it as it stands. Members can differ in their site and coverage, and their own records have the known errors."], "members": [{"member": "HCOOH", "note": "3d5/2 of surface Zr bonded to 6 O, and to O of the species; its sort is unchecked against measurements", "r²SCAN": 0.13, "HSE06": 0.14, "PBEsol": 0.13}, {"member": "AcOH", "note": "3d5/2 of surface Zr bonded to 6 O, and to O of the species; its sort is unchecked against measurements", "r²SCAN": 0.14, "HSE06": 0.16, "PBEsol": 0.14}, {"member": "EtCOOH", "note": "3d5/2 of surface Zr bonded to 6 O, and to O of the species; its sort is unchecked against measurements", "r²SCAN": 0.32, "HSE06": 0.35, "PBEsol": 0.3}, {"member": "tBuCOOH", "note": "3d5/2 of surface Zr bonded to 7 O, and to O of the species; its sort is unchecked against measurements", "r²SCAN": 0.56, "HSE06": 0.6, "PBEsol": 0.52}, {"member": "CF3COOH", "note": "3d5/2 of surface Zr bonded to 6 O, and to O of the species; its sort is unchecked against measurements", "r²SCAN": 0.2, "HSE06": 0.22, "PBEsol": 0.19}], "agreement": {"margin": 0.1, "all methods": {"on_each_member's_sign": {"agree": 5, "disagree": 0}, "on_each_pair's_order": {"agree": 7, "disagree": 0, "too_close_to_tell": 3}}, "HSE06 against r²SCAN": {"on_each_member's_sign": {"agree": 5, "disagree": 0}, "on_each_pair's_order": {"agree": 7, "disagree": 0, "too_close_to_tell": 3}, "mean_difference": 0.024, "mean_absolute_difference_as_percent_of_the_mean_size": 8.9, "mean_absolute_difference_in_changes_between_members_as_percent_of_their_mean_size": 6.7}, "PBEsol against r²SCAN": {"on_each_member's_sign": {"agree": 5, "disagree": 0}, "on_each_pair's_order": {"agree": 7, "disagree": 0, "too_close_to_tell": 3}, "mean_difference": -0.014, "mean_absolute_difference_as_percent_of_the_mean_size": 5.2, "mean_absolute_difference_in_changes_between_members_as_percent_of_their_mean_size": 9.6}}}]}